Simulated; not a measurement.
{"formula": "Ga3Al2P3S3", "space_group": "Pmm2", "property": "Raman spectrum", "method": {"name": "harmonic modes at Γ, from force constants, Born charges and Raman tensors by perturbation theory in r²SCAN, with Placzek's formula for a powder's areas at 532 nm and 300 K, off resonance", "program": "The DFT code, with our own scripts for the modes, their symmetries and their areas", "known_error": "In our tests on 40 insulators, half of 110 measured Raman lines were met within 1.4%, and nine in ten within 7%; the line of largest area was the one that is measured strongest in 8 of 10 crystals (whose spectra we took from memory), and no efficiency was set against a measured one."}, "notes": ["Strongest means of largest area. Widths aren't calculated, and a narrow line may stand taller.", "Only a few kinds of bond are examined in naming a mode's motion, so it may also stretch others.", "Stability away from Γ wasn't calculated.", "The remaining notes are on the crystal's structure and ground state.", "The gap in r²SCAN is typically 20 to 30% too narrow, by our tests."], "caution": "Some of these results are doubtful; see the notes after them.", "structure": {"cell": {"a": 3.784, "b": 11.364, "c": 5.423}, "sites": [["Ga", "1a", 0, 0, 0], ["Ga", "2h", 0.5, 0.1678, 0.492], ["Al", "2g", 0, 0.344, 0.9824], ["P", "1c", 0.5, 0, 0.7445], ["P", "2g", 0, 0.1737, 0.2393], ["S", "1b", 0, 0.5, 0.2175], ["S", "2h", 0.5, 0.3362, 0.7348]], "relaxed_in": "r²SCAN", "starting_structure": "a calculated one, made by putting other elements into a structure from the Materials Project or the Crystallography Open Database and relaxing it with the learned potential PET-OMat"}, "values": {"lines_allowed_by_symmetry": 30, "strongest_line_cm-1": 141, "strongest_line_percent_of_area": 20, "strongest_line_efficiency_1e-9_per_cm_per_sr": 430, "total_efficiency_1e-9_per_cm_per_sr": 2200, "lines": [{"frequency_cm-1": 70, "symmetry": "A2", "area_percent_of_strongest": 19, "kinetic_energy_and_motion": "Ga 45%, S 21%, Al 17%"}, {"frequency_cm-1": 82, "symmetry": "B1", "area_percent_of_strongest": 6, "kinetic_energy_and_motion": "S 73%, Ga 17%"}, {"frequency_cm-1": 92, "symmetry": "B2", "area_percent_of_strongest": 45, "kinetic_energy_and_motion": "Ga 38%, S 30%, Al 18%"}, {"frequency_cm-1": 106, "symmetry": "B1", "area_percent_of_strongest": 2, "kinetic_energy_and_motion": "Ga 62%, P 17%, S 17%"}, {"frequency_cm-1": 121, "symmetry": "B2", "area_percent_of_strongest": 6, "kinetic_energy_and_motion": "Ga 66%"}, {"frequency_cm-1": 121, "symmetry": "A1", "area_percent_of_strongest": 67, "kinetic_energy_and_motion": "Ga 54%, S 28%"}, {"frequency_cm-1": 123, "symmetry": "B1", "area_percent_of_strongest": 10, "kinetic_energy_and_motion": "S 37%, Al 32%, Ga 25%"}, {"frequency_cm-1": 126, "symmetry": "A2", "area_percent_of_strongest": 8, "kinetic_energy_and_motion": "Al 33%, Ga 31%, S 29%"}, {"frequency_cm-1": 141, "symmetry": "A1", "area_percent_of_strongest": 100, "kinetic_energy_and_motion": "S 50%, Ga 37%"}, {"frequency_cm-1": 166, "symmetry": "B2", "area_percent_of_strongest": 11, "kinetic_energy_and_motion": "S 42%, Ga 39%, Al 15%"}, {"frequency_cm-1": 187, "symmetry": "A1", "area_percent_of_strongest": 48, "kinetic_energy_and_motion": "Ga 33%, S 33%, Al 23%"}, {"frequency_cm-1": 188, "symmetry": "B2", "area_percent_of_strongest": 12, "kinetic_energy_and_motion": "S 39%, Ga 35%, Al 17%"}, {"frequency_cm-1": 229, "symmetry": "A1", "area_percent_of_strongest": 36, "kinetic_energy_and_motion": "Ga 58%, S 35%"}, {"frequency_cm-1": 296, "symmetry": "B2", "area_percent_of_strongest": 2, "kinetic_energy_and_motion": "Ga 30%, S 28%, Al 23%"}, {"frequency_cm-1": 297, "symmetry": "A1", "area_percent_of_strongest": 4, "kinetic_energy_and_motion": "P 35%, Ga 29%, Al 24%"}, {"frequency_cm-1": 346, "symmetry": "B2", "area_percent_of_strongest": 3, "kinetic_energy_and_motion": "S 73%; stretches Ga–S"}, {"frequency_cm-1": 352, "symmetry": "A1", "area_percent_of_strongest": 7, "kinetic_energy_and_motion": "S 82%; stretches Ga–S"}, {"frequency_cm-1": 358, "symmetry": "B2", "area_percent_of_strongest": 3, "kinetic_energy_and_motion": "P 79%, Ga 16%"}, {"frequency_cm-1": 362, "symmetry": "A1", "area_percent_of_strongest": 14, "kinetic_energy_and_motion": "P 85%"}, {"frequency_cm-1": 364, "symmetry": "B1", "area_percent_of_strongest": 3, "kinetic_energy_and_motion": "P 64%, Ga 21%"}, {"frequency_cm-1": 369, "symmetry": "A2", "area_percent_of_strongest": "<1", "kinetic_energy_and_motion": "S 44%, Al 40%; stretches Al–S"}, {"frequency_cm-1": 369, "symmetry": "B1", "area_percent_of_strongest": 2, "kinetic_energy_and_motion": "S 42%, Al 39%, P 15%; stretches Al–S"}, {"frequency_cm-1": 372, "symmetry": "A2", "area_percent_of_strongest": 1, "kinetic_energy_and_motion": "P 62%, Ga 21%"}, {"frequency_cm-1": 374, "symmetry": "B1", "area_percent_of_strongest": 9, "kinetic_energy_and_motion": "P 71%, Ga 25%"}, {"frequency_cm-1": 377, "symmetry": "A1", "area_percent_of_strongest": 13, "kinetic_energy_and_motion": "P 71%, Ga 19%"}, {"frequency_cm-1": 386, "symmetry": "B2", "area_percent_of_strongest": "<1", "kinetic_energy_and_motion": "P 74%, Ga 16%"}, {"frequency_cm-1": 416, "symmetry": "B2", "area_percent_of_strongest": "<1", "kinetic_energy_and_motion": "P 53%, Al 35%"}, {"frequency_cm-1": 439, "symmetry": "A1", "area_percent_of_strongest": 4, "kinetic_energy_and_motion": "P 49%, Al 46%"}, {"frequency_cm-1": 506, "symmetry": "A1", "area_percent_of_strongest": 64, "kinetic_energy_and_motion": "Al 71%, S 26%; stretches Al–S"}, {"frequency_cm-1": 517, "symmetry": "B2", "area_percent_of_strongest": 5, "kinetic_energy_and_motion": "Al 53%, S 46%; stretches Al–S"}], "optical_modes_by_where_symmetry_allows_them": {"Raman": "4A2", "Raman and infrared": "10A1 + 6B1 + 10B2"}, "mean_electronic_permittivity": 6.55}, "ground_state": {"method": "r²SCAN", "program": "dft", "energy_above_hull_meV_per_atom": 37, "magnetic_order": "none"}, "notes_on_the_results": {"notes": ["The line at 121 cm⁻¹ is 67% as strong as the strongest, so the calculation's error could make them change places.", "In the vibration at 141 cm⁻¹, with the largest move of an atom taken as 0.1 Å, the first-order changes of length include 0.00 to +0.03 Å for Ga–P (2.34 to 2.36 Å long, and changing most at 2.35).", "For the three strongest lines, the sites with at least 15% of the kinetic energy are: S2 (48%) and Ga2 (25%) in the A1 line at 141 cm⁻¹; Ga2 (37%), Ga1 (17%) and S1 (16%) in the A1 line at 121 cm⁻¹; Al (71%) and S1 (22%) in the A1 line at 506 cm⁻¹. An element's sites are numbered in the structure's order.", "With a least direct gap of only 2.28 eV in r²SCAN, the Raman strengths are rough, and in our test a gap of 1.2 eV gave ZnO the wrong strongest line. They grow fast as a gap narrows, so any error in the gap shows in them, and a laser of 2.33 eV that is near the real gap, or above it, gives other strengths, by resonance.", "Polar modes are given at their transverse frequencies, with only the Raman area that is scattered within about 15 cm⁻¹ of those. Their longitudinal and oblique waves scatter at other frequencies, up to 552 cm⁻¹, and are left out of the lines, the total and the shares."]}, "run_times": {"this_property": ["r²SCAN DFPT Γ-point phonons, permittivity and Born charges with their ground state (11 atoms, 64 k-points, further k-points of its own for the field's response): 59 s on 16 vCPUs (Intel Xeon).", "r²SCAN DFPT Raman tensors and χ⁽²⁾ with their ground state (11 atoms, 60 k-points, 280-point k-mesh for the density and further k-points of its own for the field's response): 3.4 min on 16 vCPUs (AMD EPYC).", "Together these used 71 vCPU-minutes."]}}